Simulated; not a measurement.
{"formula": "Ga(NH3)2Cl3", "space_group": "C2/m", "property": "relaxed structure and formation energy", "method": {"name": "r²SCAN+rVV10", "program": "dft", "known_error": "On molecular and organic crystals with hydrogen in our tests, none with a Hubbard U, it put 14 formation energies 0.1 eV per atom below their measured enthalpies, and made volumes 5% too small, on average. Its competing phases and elements may have used any of our builds. Put on one zero, their energies agreed within 0.13 meV per atom in nine of ten, but about one magnetic run in fifty ended in another state."}, "notes": ["The hull is built from a list of measured and predicted phases of these elements, in the same method. Most of those were relaxed by a learned potential and then loosely by DFT, which in a few left the potential's cell as it was.", "The formation energy leaves out zero-point energy, which matters with so much hydrogen, and in our tests those of compounds rich in N–H bonds lay 0.06 to 0.19 eV per atom below their measured enthalpies.", "A label such as H1 counts that element's sites, in the structure's order.", "Our list of phases has no other structure of this formula, so none was compared.", "The gap in r²SCAN+rVV10 is typically 20 to 30% too narrow, by our tests."], "values": {"formation_energy_eV_per_atom": -0.83, "energy_above_hull_meV_per_atom": 19, "cohesive_energy_eV_per_atom": 3.38, "band_gap_eV": 3.94, "gap_is_direct": false, "least_direct_gap_eV": 4.34, "density_g_per_cm3": 2.37, "volume_Å3_per_atom": 12.27, "magnetic_order": "none", "dimensions_of_bonding": 1, "is_polar": false, "nearest_neighbours_Å": {"N–H": 1.02, "Ga–N": 2.0, "Ga–Cl": 2.34}, "neighbours": {"Ga": "2 N at 2.00 Å (180° apart) and 4 Cl (2 at 2.34 and 2 at 2.47 Å) [GaN₂Cl₄ octahedron]", "N": "3 H at 1.02 Å and 1 Ga at 2.00 Å", "H1": "1 N at 1.02 Å, facing 2 Cl at 2.92 Å (N–H···Cl 115°)", "H2": "1 N at 1.02 Å, facing 1 Cl at 2.41 Å (N–H···Cl 166°)", "Cl1": "2 Ga at 2.47 Å (180° apart)", "Cl2": "1 Ga at 2.34 Å"}, "lowest_mixture_of_other_formulas": [{"formula": "Ga(NH3)3Cl3", "space_group": "P-1", "share_of_atoms": 0.667, "formation_energy_eV_per_atom": -0.766, "structure_is_by_analogy": true}, {"formula": "Ga(NH3)Cl3", "space_group": "Pbca", "share_of_atoms": 0.333, "formation_energy_eV_per_atom": -1.016, "structure_is_by_analogy": true}], "energy_above_that_mixture_meV_per_atom": 19}, "structure": {"cell": {"a": 10.892, "b": 4.943, "c": 7.371, "beta": 132.12}, "sites": [["Ga", "2a", 0, 0, 0], ["N", "4i", 0.0032, 0, 0.7318], ["H", "4i", 0.1139, 0, 0.4356], ["H", "8j", 0.0637, 0.1676, 0.7441], ["Cl", "2b", 0, 0.5, 0], ["Cl", "4i", 0.2901, 0, 0.2879]], "relaxed_in": "r²SCAN+rVV10", "before_relaxation": {"source": "a calculated one, made by putting other elements into a structure from the Materials Project or the Crystallography Open Database and relaxing it with the learned potential PET-OMat", "space_group": "C2/m", "cell": {"a": 10.871, "b": 5.014, "c": 7.993, "beta": 131.6}, "sites": [["Ga", "2a", 0, 0, 0], ["N", "4i", 0.0129, 0, 0.756], ["H", "4i", 0.1031, 0, 0.3987], ["H", "8j", 0.0742, 0.1657, 0.7671], ["Cl", "2b", 0, 0.5, 0], ["Cl", "4i", 0.2899, 0, 0.2769]]}}, "notes_on_the_results": {"notes": ["DFT reaches this structure both by itself and after a learned potential has taken the relaxation's first steps. No distortion of lower symmetry was looked for, except any that an order of spins or orbitals brings, so the crystal may be unstable against one.", "Through its 2 N and 4 Cl, Ga shares corners with 2 Ga (Ga–Cl–Ga 180°).", "The strongest bonds, judged by their lengths, form chains, and the shortest contact between those is H–Cl at 2.41 Å. Between atoms other than H it is N–N at 3.37 Å.", "The formation energy is relative to α-Ga, N₂ molecules, H₂ molecules and Cl₂ molecules.", "No moments survive from a start with parallel spins.", "The band gap is indirect, from the zone-boundary point k = (0.5, 0.5, −0.5) to Γ. The least direct gap lies at Γ. Here k is in the reciprocal axes of the conventional cell."]}, "run_times": {"relaxation_and_ground_state": ["r²SCAN+rVV10 single point, 2 runs (12 atoms, 60 k-points, spin-polarised): 29 s each on 4 vCPUs (Intel Xeon).", "r²SCAN+rVV10 relaxation, 2 runs (12 atoms): 6 s (288 k-points, 2 steps) and 10 s (60 k-points, 10 steps) on 16 vCPUs (Intel Xeon).", "r²SCAN+rVV10 relaxation, 2 runs (12 atoms, 45 k-points, 7 steps): 11 to 14 s each on 4 vCPUs (Intel Xeon).", "r²SCAN+rVV10 single point with band energies (12 atoms, 72 k-points, bands at 107 k-points): 10 s on 16 vCPUs (Intel Xeon).", "r²SCAN+rVV10 single point with band energies (12 atoms, 72 k-points, bands at 27 k-points): 10 s on 4 vCPUs (Intel Xeon).", "Together these used 13 vCPU-minutes."]}}